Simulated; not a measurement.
{"formula": "C4H18Cl3GdN6O8", "space_group": "C2/c", "property": "effective masses", "method": {"name": "r²SCAN+rVV10 without spin–orbit coupling or phonons, as the bare bands' conductivity masses, averaged over each edge's carriers at 300 K", "program": "The DFT code and BoltzTraP2 26.3.1"}, "notes": ["A carrier's mass is the harmonic mean over directions.", "The distance to the next band is the least at one k-point, among the states within 0.1 eV of the edge.", "A density-of-states mass is that of one band with both spins which would hold as many carriers.", "Spin–orbit coupling on its heavy atoms can change the masses markedly.", "The moments are held in their order, which a real crystal may have lost at 300 K. Another order, even of nearly the same energy, can halve or double a heavy mass.", "Values are capped at 50 mₑ. A heavier mass is only rough, and the interpolation's noise can make it far too light.", "Coordinates of k are in the reciprocal axes of the conventional cell.", "The remaining notes are on the crystal's structure and ground state.", "In a crystal of molecules, the gap in r²SCAN+rVV10 was typically 35 to 45% narrower than by G₀W₀ in our tests.", "r²SCAN+rVV10 can choose the wrong magnetic order, or give one to a crystal that really has none."], "caution": "Some of these results are doubtful; see the notes after them.", "values": {"electron_mass_mₑ": "over 50", "electron_masses_by_direction_mₑ": {"at 2° from a": "over 50", "at 2° from the normal to the ab plane": "over 50", "along b": "over 50"}, "electron_density_of_states_mass_mₑ": 15, "effective_density_of_conduction_states_at_300_K_per_cm3": 1.4e+21, "conduction_bottom_at": "zone-boundary point k = (0.5, 0.5, 0)", "distance_to_the_next_conduction_band_of_its_spin_eV": 0.0, "distance_to_the_conduction_bottom_of_the_other_spin_eV": 0.42, "hole_mass_mₑ": 18, "hole_masses_by_direction_mₑ": {"along b": 11, "at 7° from a": 15, "at 7° from the normal to the ab plane": "over 50"}, "hole_density_of_states_mass_mₑ": 14, "effective_density_of_valence_states_at_300_K_per_cm3": 1.4e+21, "valence_top_at": "zone-boundary point k = (0.5, 0.5, 0)", "distance_to_the_next_valence_band_of_its_spin_eV": 0.0, "distance_to_the_valence_top_of_the_other_spin_eV": 0.0}, "structure": {"cell": {"a": 7.648, "b": 12.618, "c": 17.46, "beta": 101.63}, "sites": [["Gd", "4e", 0, 0.1142, 0.25], ["C", "8f", 0.0105, 0.0466, 0.9054], ["C", "8f", 0.2049, 0.4942, 0.3391], ["O", "8f", 0.0828, 0.0199, 0.3692], ["O", "8f", 0.1203, 0.2415, 0.1724], ["O", "8f", 0.2435, 0.2017, 0.3353], ["O", "8f", 0.2461, 0.4688, 0.7785], ["N", "8f", 0.0399, 0.4986, 0.3513], ["N", "8f", 0.1043, 0.1115, 0.9585], ["N", "8f", 0.1723, 0.0551, 0.6034], ["H", "8f", 0.0105, 0.4681, 0.401], ["H", "8f", 0.0605, 0.4754, 0.6921], ["H", "8f", 0.047, 0.1754, 0.9792], ["H", "8f", 0.0579, 0.2734, 0.1236], ["H", "8f", 0.1614, 0.263, 0.6854], ["H", "8f", 0.2235, 0.0984, 0.5636], ["H", "8f", 0.2396, 0.11, 0.9669], ["H", "8f", 0.2422, 0.2692, 0.1846], ["H", "8f", 0.2034, 0.3227, 0.6121], ["Cl", "4e", 0, 0.8133, 0.25], ["Cl", "8f", 0.0443, 0.3397, 0.4934]], "relaxed_in": "r²SCAN+rVV10", "starting_structure": "a measured one from the Crystallography Open Database"}, "ground_state": {"method": "r²SCAN+rVV10", "program": "dft", "energy_above_hull_meV_per_atom": 38, "magnetic_order": "ferromagnetic", "kind_of_order_is_decided_in_this_method": false}, "notes_on_the_results": {"notes": ["Electrons, whose edge lies at the zone-boundary point k = (0.5, 0.5, 0): 51 mₑ at 2° from a, 830 at 2° from the normal to the ab plane and 1900 along b, with a harmonic mean of 140. Their density-of-states mass, that of one band with both spins which would hold as many carriers as all their valleys do, is 14.6 mₑ. At the edge's own wavevector, the next band of its spin lies 0.01 eV higher. Among the states within 0.1 eV of the edge, that vertical distance falls to zero. The other spin's edge lies about 0.42 eV higher.", "Holes, whose edge lies at the zone-boundary point k = (0.5, 0.5, 0): 10.8 mₑ along b, 15.3 at 7° from a and 90 at 7° from the normal to the ab plane, with a harmonic mean of 17.8. Their density-of-states mass, that of one band with both spins which would hold as many carriers as all their valleys do, is 14.3 mₑ. At the edge's own wavevector, the next band of its spin lies 0.07 eV lower. Among the states within 0.1 eV of the edge, that vertical distance falls to zero. The other spin's edge lies at about the same level.", "The conduction bottom may be gadolinium's empty 4f level, as it chiefly was in 13 of the 29 crystals with Gd and a gap over 4 eV whose edges we analysed. The electrons' masses then depend strongly on where that level falls, and in one repeat a second code's was nearly three times as heavy.", "The remaining notes are on the crystal's structure and ground state.", "The magnetic order is undecided, since the lowest states are too close to rank with confidence. The spins lie 7.4 Å or more apart and hardly couple, so they would be paramagnetic at all but the lowest temperatures."], "on_the_method": {"known_error": "We have no test on magnets or on crystals of molecules or on bands as narrow as its electrons' and holes', whose masses depend strongly on the functional, and whose real carriers often hop as small polarons."}}, "run_times": {"this_property": ["r²SCAN+rVV10 single point with band energies, 8 runs (80 atoms, 50 k-points, spin-polarised): from 64 s (bands at 1 k-point) to 5.1 min (bands at 160 k-points) on 16 vCPUs (Intel Xeon), summing to 24 min.", "BoltzTraP2, band interpolation and Boltzmann transport (80 atoms, 49 bands, 245 irreducible k-points): 10 s on 4 vCPUs (AMD EPYC).", "Together these used 6.5 vCPU-hours."]}}